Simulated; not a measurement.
{"formula": "BaBi2O6", "space_group": "P-31m", "property": "orbital make-up of the electronic states", "method": {"name": "r²SCAN, with Löwdin's projections of the states", "program": "our DFT code", "known_error": "In our tests on 61 crystals, our DFT code and VASP agreed within 0.05 eV on a centre and 1 point on a share nine times in ten, but another choice of orbitals often changes a share by 10 to 60% of itself, and typically moves a centre by 0.1 eV, or by 0.3 for an early metal's d and 0.7 for a metal's p."}, "notes": ["Our DFT code projects the states on free atoms' orbitals, made orthogonal by Löwdin's method, and our own script averages over energy, so counts and shares are approximate.", "A shell's centre is the mean energy of the middle 80% of its filled states, over all its element's atoms, and its marks are the means around their 10% and 90% points. Its count includes its share of the bonds, so a formally empty shell has one too.", "What a shell has below the lowest energy that is counted, as in the 2s bands of N, O and F, is left out, so its count can be short.", "Energies are from the valence-band top, and states are counted down to −12 eV, or −17 for Ba 5p and Bi 6s. A shell may have gaps between its marks, so its centre is a mean and needn't be a level. Weight in a distant band can pull a mark far out, and the centre too.", "The shares of the highest filled and the lowest empty state are means over any states that are degenerate with them. Those within 0.3 eV can differ, since a flatter band nearby can outweigh that state.", "The rest of the states lies in shells that aren't named, such as most elements' outer s, or in no orbital, as between the atoms. Most metals' empty p shells aren't projected on, so their neighbours' counts and shares take in part of that weight.", "The empty d shell of Ba is projected on for the shares, and not for the counts.", "The d shell of Ba is wide enough to take in part of the neighbours' states, so its weight in the filled states can be too high.", "These states are calculated without spin–orbit coupling, which would split Ba 5p and Bi 6p.", "The remaining notes are on the crystal's structure and ground state.", "The gap in r²SCAN is typically 20 to 30% too narrow, by our tests."], "caution": "The crystal's structure or ground state is in some doubt; see the notes after the results.", "structure": {"cell": {"a": 5.606, "c": 5.781}, "sites": [["Ba", "1a", 0, 0, 0], ["Bi", "2d", "1/3", "2/3", 0.5], ["O", "6k", 0.3804, 0, 0.295]], "relaxed_in": "r²SCAN", "starting_structure": "a calculated one, made by putting other elements into a structure from the Materials Project or the Crystallography Open Database and relaxing it with the learned potential PET-OMat"}, "values": {"filled_shells": {"Ba 5p": {"electrons_per_atom": 6.0, "centre_eV": -9.69, "lower_mark_eV": -9.8, "upper_mark_eV": -8.8}, "Bi 6s": {"electrons_per_atom": 1.0, "centre_eV": -8.11, "lower_mark_eV": -9.5, "upper_mark_eV": -6.9}, "Bi 6p": {"electrons_per_atom": 1.1, "centre_eV": -3.24, "lower_mark_eV": -4.1, "upper_mark_eV": -2.0}, "O 2p": {"electrons_per_atom": 5.0, "centre_eV": -1.35, "lower_mark_eV": -4.4, "upper_mark_eV": -0.2}}, "shares_within_0.3_eV_of_the_valence_band_top_percent": {"O 2p": 97, "Ba 5d": 1, "the rest": 3}, "shares_within_0.3_eV_of_the_conduction_band_bottom_percent": {"O 2p": 50, "Bi 6s": 23, "the rest": 27}, "shares_of_the_highest_filled_state_percent": {"O 2p": 97, "the rest": 3}, "shares_of_the_lowest_empty_state_percent": {"O 2p": 46, "Bi 6s": 22, "the rest": 32}}, "ground_state": {"method": "r²SCAN", "program": "our DFT code", "energy_above_hull_meV_per_atom": 0, "magnetic_order": "none"}, "notes_on_the_results": {"notes": ["The highest energy at which Ba 5p holds most of the states is −9.56 eV, with no empty range between that and the next filled states.", "The remaining notes are on the crystal's structure and ground state.", "Learned potentials relaxed some other structures of this formula and put them higher, and DFT didn't calculate them, so one may still be lower."]}, "run_times": {"this_property": ["Our DFT code, r²SCAN single point with density of states, 2 runs (9 atoms, 5×5×5 k-mesh, 1,440-point k-mesh for the density of states): 7 to 8 s each on 16 vCPUs (AMD EPYC).", "Of these, the runs added for the analysis of the shells used 1.9 vCPU-minutes.", "Of these, the runs added for the analysis of the band edges used 2.1 vCPU-minutes."]}}